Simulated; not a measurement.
{"formula": "CaPu2F7", "space_group": "R-3m", "property": "magnetic ordering temperature, exchange couplings and magnons", "method": {"name": "r²SCAN linear response, with a classical Monte Carlo", "program": "The DFT code and UppASD 6.0.2", "known_error": "Our tests had too few crystals with such spins to give its error, but a weak ferromagnet's temperature can be over ten times too high."}, "notes": ["These values belong to the calculated collinear order, which may well not be the real one, and another order would have others.", "The spins are turned slightly, with all the electrons free to relax, and the energy is mapped on E = −Σ J e·e over pairs of unit vectors, so a positive J favours parallel spins.", "The response is on a k-mesh of 675 points, with 112 empty bands and a smearing of 0.1 eV.", "The response leaves out the U with which the crystal was relaxed.", "The Curie–Weiss temperature is much rougher than an ordering temperature, and can have the wrong sign where couplings compete.", "The remaining notes are on the crystal's structure and ground state.", "The ground state's moments on plutonium are the spins alone, without the orbital moments that spin–orbit coupling brings. The real moments on plutonium, and their order, may be quite different, and in many such metals they vanish.", "r²SCAN+U can choose the wrong magnetic order, or give one to a crystal that really has none."], "caution": "Some of these results are doubtful; see the notes after them.", "structure": {"cell": {"a": 4.109, "c": 33.161}, "sites": [["Ca", "3a", 0, 0, 0], ["Pu", "6c", 0, 0, 0.4308], ["F", "3b", 0, 0, 0.5], ["F", "6c", 0, 0, 0.0687], ["F", "6c", 0, 0, 0.2242], ["F", "6c", 0, 0, 0.3546]], "relaxed_in": "r²SCAN+U (U = 1 eV on Pu)", "starting_structure": "a calculated one from the Alexandria database"}, "values": {"curie_temperature_K": null}, "ground_state": {"method": "r²SCAN+U", "program": "dft", "energy_above_hull_meV_per_atom": 76, "magnetic_order": "ferromagnetic", "kind_of_order_is_decided_in_this_method": false}, "notes_on_the_results": {"notes": ["Because of the f moments of Pu, none of the figures below is given as a value.", "An oxide or a halide without a gap is often a false metal, whose couplings can be far from the real crystal's.", "In this calculation it is a metal. Its spins are Pu 5.50 μB, with what they induce around them. Spin–orbit coupling is left out, and the functional describes the f moments of Pu badly, so what follows may be far from the truth.", "The chief couplings in meV, each with the first atom's number of such neighbours: Pu–Pu +1.11 (6 at 4.11 Å), +3.85 (1 at 4.59 Å), +0.04 (6 at 7.12 Å), +0.03 (3 at 8.02 Å).", "All of one atom's couplings add up to: Pu +10.9 meV. The model fades them out between 7 and 14 Å, and each sum is of the faded ones, though the chief couplings are given whole.", "In the model this order is stable against every small turn, so no spiral, canting or other order lies lower.", "In a classical Monte Carlo (UppASD) it orders at 25 K, against 42 K in mean field. The Curie–Weiss temperature is +42 K.", "Magnons, by UppASD's linear spin-wave theory without anisotropy: their band is 6.5 meV wide, and the stiffness D of ħω = Dq² is 7.0 meV Å², the geometric mean of three principal values that run from 2.4 to 12. That is an exchange stiffness A of 0.19 pJ/m. The higher magnons would be broadened by the electrons' spin flips.", "The remaining notes are on the crystal's structure and ground state.", "The lowest calculated mixture of competing phases rests on the fitted energy of Pu, with which that metal's compounds can be off by 1 eV for each of its atoms. Alloys and other metal-rich compounds of Pu are left out in r²SCAN+U, and one of them might lower the mixture.", "The magnetic order is undecided, since the lowest states are too close to rank with confidence.", "The crystal comes out as a metal with its U, which suits insulators: a U favours moments, and an order of charges or orbitals that would open a gap can be missed."]}, "run_times": {"this_property": ["r²SCAN single point (10 atoms, 100 k-points, spin-polarised, light settings): 14 s on 4 vCPUs (Intel Xeon).", "r²SCAN single point with exchange couplings (10 atoms, 675 k-points, spin-polarised): 9.2 min on 16 vCPUs (AMD EPYC).", "UppASD, classical Heisenberg Monte Carlo temperature scan with the model's ground state and spin waves (2 spins and 139 couplings per cell, supercells of some thousands of spins): 24 s on 16 vCPUs (Intel Xeon).", "Together these used 2.6 vCPU-hours."]}}